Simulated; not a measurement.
{"formula": "BaNiCl5", "space_group": "Immm", "property": "one free layer's structure and bands, and the energy to peel it off the crystal", "method": {"name": "r²SCAN+U+rVV10 (U = 2.4 eV on Ni), with HSE06 for the gap that is marked so", "program": "dft", "known_error": "Layers with moments or a Hubbard U are all but untested against measurement, and in our tests of r²SCAN+rVV10 on others its exfoliation energies lay within the wide scatter of measurements for three crystals and 35% under the one measurement for a fourth, the gaps of 11 monolayers were on average a fifth narrower than tunnelling spectra give on a substrate (which itself narrows them), and the ionisation energies of three dichalcogenides were within 0.15 eV of the usual values on a substrate, so that with the narrow gaps their affinities came out 0.4 to 0.6 eV too large, while wide-gap BN's ionisation energy was 1.5 eV too small. Those tests were all without HSE06."}, "notes": ["Energies are for each Å² that the layer has in the crystal.", "The gap is called direct or indirect in the zone of the layer's magnetic cell.", "The layer's gap and levels depend on the Hubbard U, and on the program: in our tests on three such layers, two programs' gaps differed by 0.03 to 0.5 eV.", "The layer's values leave out spin–orbit coupling.", "The free layer keeps the order of spins that it has within the crystal, and no other was tried.", "The shortest contact between the crystal's layers is Cl–Cl.", "The layer was relaxed with about 14 Å of vacuum between its images, keeping its symmetry, and wasn't tested for distortions or unstable vibrations. Its cell is converged to about 0.3% by its stress, with any steps made between relaxations in fixed cells.", "The space group and the ground state are the bulk crystal's, as are the sizes of the errors in the later notes, though their warnings about the method hold for the layer too.", "The remaining notes are on the crystal's structure and ground state.", "In our tests on five chlorides and bromides, the gap in r²SCAN with a U was up to 1.5 eV too narrow.", "r²SCAN+U+rVV10 can choose the wrong magnetic order, or give one to a crystal that really has none."], "caution": "Some of these results are doubtful; see the notes after them.", "values": {"exfoliation_energy_meV_per_Å2": 16.1, "exfoliation_energy_meV_per_atom": 74, "layer_band_gap_eV": 0.48, "layer_gap_is_direct": null, "layer_least_direct_gap_eV": 0.56, "layer_least_direct_gap_at": "S", "layer_band_gap_hse06_eV": 1.5, "layer_ionisation_energy_eV": 7.51, "layer_electron_affinity_eV": 7.03, "layer_magnetic_order": "antiferromagnetic", "layer_thickness_between_outermost_nuclei_Å": 3.15, "layer_strain_when_freed_percent": {"least": -3.7, "greatest": 0.1}, "layer_spacing_in_the_crystal_Å": 5.26, "shortest_contact_between_layers_Å": 3.32}, "structure": {"free_layer": {"layer_group_in_its_standard_setting": "pmmm", "cell": {"a": 6.459, "b": 9.64, "gamma": 90.0}, "columns": ["element", "x", "y", "height_Å", "moment_within_its_sphere_μB"], "atoms": [["Ba", 0.5, 0.25, 0.0, 0.0], ["Ba", 0.5, 0.75, 0.0, 0.0], ["Ni", 0.0, 0.0, 0.0, 1.06], ["Ni", 0.0, 0.5, 0.0, -1.06], ["Cl", 0.2472, 0.0, -1.573, -0.06], ["Cl", 0.2472, 0.5, -1.573, 0.06], ["Cl", 0.7528, 0.0, -1.573, -0.06], ["Cl", 0.7528, 0.5, -1.573, 0.06], ["Cl", 0.0, 0.25, 0.0, 0.0], ["Cl", 0.0, 0.75, 0.0, 0.0], ["Cl", 0.2472, 0.0, 1.573, -0.06], ["Cl", 0.2472, 0.5, 1.573, 0.06], ["Cl", 0.7528, 0.0, 1.573, -0.06], ["Cl", 0.7528, 0.5, 1.573, 0.06]], "relaxed_in": "r²SCAN+U+rVV10 (U = 2.4 eV on Ni)"}, "bulk_crystal": {"cell": {"a": 5.007, "b": 6.455, "c": 10.525}, "sites": [["Ba", "2a", 0, 0, 0], ["Ni", "2c", 0.5, 0.5, 0], ["Cl", "2d", 0.5, 0, 0.5], ["Cl", "8l", 0, 0.2474, 0.3538]], "relaxed_in": "r²SCAN+U+rVV10 (U = 2.4 eV on Ni)", "starting_structure": "a calculated one from the Alexandria database"}}, "ground_state": {"method": "r²SCAN+U+rVV10", "program": "dft", "energy_above_hull_meV_per_atom": 115, "magnetic_order": "antiferromagnetic"}, "notes_on_the_results": {"notes": ["The crystal's layers may have a better stacking, from which peeling would take more, but the search for it didn't settle.", "The layer's gap comes out indirect, with its valence top at Γ and its conduction bottom at S, but by under 0.1 eV, too little for the method to settle.", "In HSE06, by the DFT code, at the same positions and without spin–orbit coupling, the layer's gap is 1.50 eV. The crystal's gap in HSE06 is 1.50 eV.", "The cell given is the layer's magnetic one, with 2 times the area of its chemical cell.", "Its electrons with a Hubbard U keep the orbitals that they fill in the crystal."]}, "run_times": {"this_property": ["r²SCAN+U+rVV10 single point, 20 runs (14 atoms, spin-polarised): from 10 s to 48 s (both of those: 105 k-points) on 16 vCPUs, summing to 8.5 min.", "r²SCAN+U+rVV10 relaxation in a fixed cell, 6 runs (14 atoms, 15 k-points, spin-polarised, cell with vacuum): from 28 s (4 steps) to 46 s (3 steps) on 16 vCPUs (Intel Xeon), summing to 3.4 min.", "r²SCAN+U+rVV10 single point with band energies, 2 runs (14 atoms, 20 k-points, spin-polarised, cell with vacuum): 2.1 min (bands at 77 k-points) and 2.8 min (bands at 55 k-points) on 16 vCPUs (Intel Xeon).", "HSE06 single point with band energies (14 atoms, 6 k-points, bands at 8 k-points, spin-polarised, cell with vacuum): 48 s on 32 vCPUs (Intel Xeon).", "HSE06 single point with band energies (14 atoms, 24 k-points, bands at 3 k-points, spin-polarised): 89 s on 16 vCPUs (Intel Xeon).", "Together these used 5.3 vCPU-hours."]}}